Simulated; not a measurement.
{"formula": "K2MnF5·H2O", "space_group": "P2_1/m", "property": "magnetocrystalline anisotropy and orbital moments", "method": {"name": "r²SCAN with spin–orbit coupling, in the projected form, by second variation, without the spins' canting", "program": "dft", "known_error": "Our tests hardly cover such a crystal, and so don't give its error. r²SCAN has no unique form for spins that can tilt. On 60 random magnets with small cells, in the DFT code but with older PAW data and coarser k-meshes, the spin–orbit part in its multicollinear form, which we trust less, differed from the projected form's by a median of 21%, and had the other sign for 6."}, "notes": ["These values belong to the calculated collinear order, which may well not be the real one, and another order would have others.", "In the calculated order, spins are opposed in all of the Mn–Mn pairs at 4.13 Å and in none at 5.87 Å. The real crystal's pattern can be another.", "Spin–orbit coupling is added to the collinear state by second variation. In r²SCAN the spin moments within atomic spheres are Mn ±3.23 μB. This calculation leaves out the U, so its moments and gap differ from the ground state's. Without spin–orbit coupling, and on a rough k-mesh, the gap is about 1.7 eV.", "None of the insulators with first-row d³ or high-spin d⁵ ions that we set against measurement had a measured anisotropy over 0.3 meV per magnetic atom. Where the calculated one was larger, PBE and r²SCAN have differed by as much as a factor of two or three.", "The anisotropy is for 0 K, and includes the dipolar energy. We haven't tested the orbital moments against measurements.", "The remaining notes are on the crystal's structure and ground state.", "In our tests on five chlorides and bromides, the gap in r²SCAN with a U was up to 1.5 eV too narrow. We have tested no fluoride, whose gap may be several eV too narrow.", "r²SCAN+U can choose the wrong magnetic order, or give one to a crystal that really has none."], "caution": "Some of these results are doubtful; see the notes after them.", "values": {"anisotropy_constant_MJ_per_m3": 0.61, "anisotropy_energy_meV_per_magnetic_atom": 0.56, "easy_axis": "b", "hard_axis": "[1 0 −0.71]", "direction_is_clear_of_the_known_error": null, "orbital_moments_μB": {"spins along b": {"Mn": -0.024}, "spins along [0.82 0 1]": {"Mn": -0.005}}}, "structure": {"cell": {"a": 5.87, "b": 8.254, "c": 6.102, "beta": 96.93}, "sites": [["K", "2e", 0.0853, 0.25, 0.5269], ["K", "2e", 0.4993, 0.25, 0.1023], ["Mn", "2a", 0, 0, 0], ["O", "2e", 0.5661, 0.25, 0.5533], ["H", "4f", 0.3663, 0.6551, 0.3691], ["F", "2e", 0.946, 0.25, 1.0171], ["F", "4f", 0.2016, 0.0112, 0.2639], ["F", "4f", 0.2436, 0.0329, 0.8394]], "relaxed_in": "r²SCAN+U (U = 1.7 eV on Mn)", "starting_structure": "a measured one from the Crystallography Open Database"}, "ground_state": {"method": "r²SCAN+U", "program": "dft", "energy_above_hull_meV_per_atom": 0, "magnetic_order": "antiferromagnetic"}, "notes_on_the_results": {"notes": ["These values may be far off, even in sign, since it is an insulator whose Mn has 4 of one spin's d orbitals, and none of the other's, over 80% full.", "The easiest direction comes out as b. Spins along [0.82 0 1] cost 0.56 meV per magnetic atom more, and along [1 0 −0.71], the hardest, 0.68. The barrier between the first two is K = 0.61 MJ/m³.", "In meV per magnetic atom, the energy along [0.82 0 1] less that along b is made of +0.60 from spin–orbit coupling in second variation and −0.04 from the dipolar fields between the atoms (without a sample's shape). Half the change in each element's spin–orbit energy is K +0.00, Mn +0.65, O +0.00, H +0.00, F −0.04. That splits what two elements cause together equally between them, and would add up to the first part if second order were exact.", "Orbital moments are means over a site's atoms, projected on orthogonalised (Löwdin) atomic orbitals, in second variation, and positive where parallel to the atom's spin.", "The dipolar part is summed over the spin density of the run without spin–orbit coupling. It leaves out each atom's field on itself, taking an atom to be all the points that lie nearest to it. With touching spheres as the atoms, it would be −0.03 meV per magnetic atom, in place of −0.04.", "In its projected form, r²SCAN sees the spin density only along the direction that is being tested, so a tilt of the spins away from that direction has no exchange field. Symmetry lets the spins cant when they lie along some of these directions. The projected form leaves out the energy of that canting, which can exceed the whole anisotropy, and reverse its sign. Second variation in the multicollinear form, which includes canting but can also give an ion a false anisotropy, above all one of spin ½, would make the whole energy along [0.82 0 1] less that along b +0.59 meV per magnetic atom, in place of +0.56.", "The finest k-mesh has 360 points, with a smearing of 0.05 eV. The directions are compared by their free energies at that smearing. The PAW data and the cutoff, of 627 eV, are the defaults of the DFT code."]}, "run_times": {"this_property": ["r²SCAN single point (22 atoms, 45 k-points, spin-polarised): 1.7 min on 4 vCPUs (Intel Xeon).", "NumPy and SciPy, dipolar sum over the spin density: 54 s on 4 vCPUs (Intel Xeon).", "r²SCAN single point with force-theorem magnetic anisotropy, continued from the converged state, 2 runs (22 atoms, 45 k-points, 360-point k-mesh for the non-self-consistent bands, spin-polarised): 14 to 16 min each on 4 vCPUs (Intel Xeon).", "Together these used 2.2 vCPU-hours."]}}